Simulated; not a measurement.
{"formula": "YScPt4Si2", "space_group": "Amm2", "property": "plasma frequency and Fermi velocity", "method": {"name": "r²SCAN", "program": "The DFT code and BoltzTraP2 26.3.1", "known_error": "In our tests on 28 metals, its plasma frequencies missed the measured ones by 13% in the median and were mostly too high, most of all in the magnets Fe and FeSn, at 1.7 and 2.6 times the measured."}, "notes": ["BoltzTraP2 interpolated the bands from 283 irreducible k-points. The sums over the Fermi surface are at 300 K, without spin–orbit coupling. The plasma frequency is Drude's, unscreened. All electrons are taken to have one mean free path λ, which isn't calculated. Correlations that make electrons heavier are left out."], "structure": {"cell": {"a": 7.007, "b": 3.807, "c": 9.96}, "sites": [["Y", "2a", 0, 0, 0], ["Sc", "2b", 0.5, 0, 0.1032], ["Pt", "4c", 0.2044, 0, 0.6951], ["Pt", "4c", 0.3022, 0, 0.4113], ["Si", "2a", 0, 0, 0.2828], ["Si", "2b", 0.5, 0, 0.8216]], "relaxed_in": "r²SCAN", "starting_structure": "a calculated one from the Open Quantum Materials Database"}, "values": {"plasma_frequency_eV": 3.64, "rms_fermi_velocity_1e5_m_per_s": 5.76, "resistivity_times_mean_free_path_1e-16_ohm_m2": 22.7, "lowest_plasma_frequency_eV": 2.73, "highest_plasma_frequency_eV": 4.83, "resistivity_times_mean_free_path_along_best_axis_1e-16_ohm_m2": 13.4, "resistivity_times_mean_free_path_along_worst_axis_1e-16_ohm_m2": 37.7}, "ground_state": {"method": "r²SCAN", "program": "dft", "energy_above_hull_meV_per_atom": 26, "magnetic_order": "none"}, "notes_on_the_results": {"notes": ["The plasma frequency is 4.83 eV along b, 2.97 along c and 2.73 along a, with a root mean square of 3.64. On their own k-mesh, these sums have 0.25 states per eV and atom at the Fermi level.", "The resistivity times λ is 13.4 × 10⁻¹⁶ Ω m² along b, 32.3 along c and 37.7 along a, with a harmonic mean of 22.7."]}, "run_times": {"this_property": ["r²SCAN single point with band energies (8 atoms, 320 k-points, bands at 102 k-points): 18 s on 4 vCPUs (AMD EPYC).", "r²SCAN single point with band energies, 2 runs (8 atoms, 320 k-points): 13 s (bands at 283 k-points) and 13 s (bands at 320 k-points) on 16 vCPUs (AMD EPYC).", "BoltzTraP2, band interpolation and Boltzmann transport, 2 runs (8 atoms, 4 bands): 4 s (102 irreducible k-points) and 5 s (283 irreducible k-points) on 4 vCPUs (AMD EPYC).", "Together these used 8.7 vCPU-minutes."]}}